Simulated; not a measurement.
{"formula": "Zn2Te3O8", "space_group": "C2/c", "property": "spin–orbit splittings at the band edges", "method": {"name": "r²SCAN with spin–orbit coupling", "program": "dft", "known_error": "In our tests on 11 semiconductors with no atom heavier than tellurium, r²SCAN's split-off energies were typically 5% under the measured ones (in Carrier and Wei, arXiv:cond-mat/0403409), while its gaps are usually too narrow, and its spin splittings have had only one test against measurement (Sakano et al., arXiv:1205.3005)."}, "notes": ["The bands, and so the gap, were made self-consistent with spin–orbit coupling, with no atom moved.", "The crystal has an inversion, which with time reversal keeps every level twofold, so no band's spins are split.", "Coordinates of k are in the reciprocal axes of the conventional cell.", "The remaining notes are on the crystal's structure and ground state.", "The gap in r²SCAN is typically 20 to 30% too narrow, by our tests."], "structure": {"cell": {"a": 12.696, "b": 5.192, "c": 11.833, "beta": 99.71}, "sites": [["Zn", "8f", 0.2275, 0.2197, 0.3427], ["Te", "4e", 0, 0.8664, 0.25], ["Te", "8f", 0.1368, 0.2035, 0.0534], ["O", "8f", 0.0815, 0.0908, 0.3545], ["O", "8f", 0.1133, 0.1037, 0.6411], ["O", "8f", 0.1971, 0.388, 0.1863], ["O", "8f", 0.2355, 0.5179, 0.4624]], "relaxed_in": "r²SCAN", "starting_structure": "a measured one from the Crystallography Open Database"}, "values": {"r²SCAN_gap_without_the_coupling_eV": 3.89, "r²SCAN_gap_with_the_coupling_eV": 3.86, "valence_top_at": "near k = (0.79, 0.31, −0.17)", "conduction_bottom_at": "near k = (0.67, 0.38, −0.37)", "valence_spin_splitting_meV": 0, "valence_spin_splitting_coefficient_α_eV_Å": 0, "conduction_spin_splitting_meV": 0, "conduction_spin_splitting_coefficient_α_eV_Å": 0}, "measured": ["Measured: band gap 3.75 eV (single crystal, optical absorption)."], "ground_state": {"method": "r²SCAN", "program": "dft", "energy_above_hull_meV_per_atom": 0, "magnetic_order": "none"}, "notes_on_the_results": {"notes": ["Without the coupling, neither edge is a threefold level that lies clear of the other bands, so no split-off energy is given."]}, "run_times": {"this_property": ["r²SCAN+SOC single point with band energies (26 atoms, 24 k-points, with a search for the band edges over many further k-points): 27 s on 16 vCPUs (AMD EPYC)."]}}